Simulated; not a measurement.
{"formula": "WSi2", "space_group": "I4/mmm", "property": "barrier to an atom's migration", "of": {"atom": "Si", "mechanism": "vacancy", "path": "the easiest"}, "method": {"name": "r²SCAN in a supercell, on paths from nudged elastic bands in the learned potential PET-MAD", "program": "The DFT code, with UPET 0.3.1 and ASE 3.30 for the paths", "known_error": "For vacancies in eight pure metals in our tests, plain r²SCAN missed measured barriers by 0.12 eV on average."}, "notes": ["The barrier is the least energy, above the lowest form of one isolated vacancy, at which the hops that were found join into an endless path. The energy to make the vacancy, its binding to other defects, and zero-point motion are left out.", "The supercell has 48 atoms and repeats every 9.1 Å, with the crystal's lattice held. The vacancy is neutral, since the crystal is a metal.", "The potential's own values and the size corrections come from structures that the learned potential PET-MAD relaxed and DFT didn't. The potential was trained on r²SCAN.", "Only hops between Si's own sites were tried, though in an alloy a path through another element's may be lower.", "Each energy has its own size correction, for the strain between the defect and its periodic copies, which the potential finds in a cell of 288 atoms.", "Fixed settings of the search for hops, unless a run says otherwise: BFGS relaxes the defect's forms to 0.015 eV/Å or for 150 steps, whichever comes first. A band starts with 5 to 9 images between its ends, and has springs of 1 eV/Å² and the improved tangent. FIRE moves it to 0.3 eV/Å or for 25 steps, and then, with its top image climbing and looser limits for the others, to 0.04 eV/Å or for 80 steps. A band that passes a resting place is split there. A top image that hasn't settled is then moved on its own, by BFGS. A hop is given up if its ends relax to other places, if over 0.12 eV/Å is left on its top image, or if an atom jumps over 2.2 Å between images. In a larger cell BFGS relaxes each form and saddle to 0.01 eV/Å or for 110 steps, with a saddle kept from moving along its band. Any band still running 120 minutes into the search is stopped, and so is any relaxation at 180 minutes.", "Fixed settings of DFT's correction of a hop: it takes up to 10 quasi-Newton steps, which start from the potential's force constants and move no atom over 0.2 Å. They end once the next is predicted to change the energy by under 0.02 eV, or 0.06 after the last that is allowed, and that change is added. A saddle whose first forces reach 0.15 eV/Å (rms) is also tested by a step off it.", "The values leave out spin–orbit coupling."], "caution": "Some of these results are doubtful; see the notes after them.", "values": {"barrier_eV": 0.7, "path_crosses_the_crystal": "in the ab plane", "hops_calculated_in_DFT": [{"between": "two Si sites", "length_Å": 2.63, "saddle_above_the_lowest_form_eV": 0.7}], "neighbours_of_the_moving_atom": {"at_the_limiting_saddle": "2 W at 2.36 Å and 4 Si at 2.48 to 2.72 Å", "nearest_other_atom_there": "W at 3.07 Å", "nearest_W_there_had_they_not_moved": "2.27 Å", "nearest_W_when_it_is_on_its_lattice_site": "5 at 2.61 Å"}, "size_correction_in_the_barrier_eV": -0.02, "by_the_learned_potential_alone": {"barrier_eV": 0.83, "energies_along_the_limiting_hop_without_size_correction_eV": [0.0, 0.22, 0.71, 0.85, 0.68, 0.22, 0.01], "limiting_hop_bows_by_Å": 0.2}}, "structure": {"cell": {"a": 3.212, "c": 7.803}, "sites": [["W", "2a", 0, 0, 0], ["Si", "4e", 0, 0, 0.3349]], "relaxed_in": "r²SCAN", "starting_structure": "a measured one from the Crystallography Open Database"}, "ground_state": {"method": "r²SCAN", "program": "dft", "energy_above_hull_meV_per_atom": 0, "magnetic_order": "none"}, "notes_on_the_results": {"notes": ["On the potential's vacancy and saddle, r²SCAN found forces of 0.15 eV/Å (rms). Relaxing them in r²SCAN moved atoms by up to 0.06 Å. That took 1 step for the vacancy and 1 step for the saddle.", "Joining hops into one network in all three directions takes 1.33 eV, by a calculation that rests partly on structures which only the potential relaxed.", "In the supercell the potential has 0.85 eV for the saddle that limits its own easiest path, and on the same structures, with no atom moved, a second potential, PET-OMat, has 0.92 eV.", "The search follows a limited number of forms and hops, and can miss a lower path. Of 3 candidate hops, 2 were followed to a saddle.", "The remaining notes are on the crystal's structure and ground state.", "Learned potentials relaxed some other structures of this formula and put them higher, and DFT didn't calculate them, so one may still be lower."]}, "run_times": {"this_property": ["The learned potential PET-MAD, relaxations and nudged elastic bands for a vacancy's hops (47 atoms, at least 2 paths, minima and saddles relaxed again with 287 atoms): 2.6 min on 16 vCPUs (AMD EPYC).", "The learned potential PET-MAD, finite-difference Hessian to precondition DFT's steps, 2 runs (47 atoms): 53 to 54 s each on 4 vCPUs (AMD EPYC).", "r²SCAN single point, 5 runs (47 atoms, 5×5×5 k-mesh): 44 s to 3.9 min each on 16 vCPUs, summing to 8.2 min.", "Together these used 3.0 vCPU-hours."]}}